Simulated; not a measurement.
{"formula": "RbLuHgS3", "space_group": "Cmcm", "property": "refractive index and optical absorption", "method": {"name": "r²SCAN+rVV10 by independent particles, moved to HSE06's gap, without excitons, local fields, phonons or spin–orbit coupling", "program": "dft", "known_error": "In our tests on 54 crystals with direct gaps over 1.2 eV, it missed the refractive index measured below the gap by 3% on average, while Abbe numbers were about a quarter too high, and absorption near the edge was often only half the measured."}, "notes": ["If p, d or f levels of Hg form a band edge, spin–orbit coupling mixes them, which can shrink the spread between polarisations.", "The onsets share the error of HSE06's gap. In our tests on 150 semiconductors to which it gave 1 to 4 eV, HSE06 missed the measured gap by 0.3 eV on average, and was up to about 1 eV too narrow in ionic ones.", "The remaining notes are on the crystal's structure and ground state.", "The gap in r²SCAN+rVV10 is typically 20 to 30% too narrow, by our tests."], "values": {"refractive_index_at_long_wavelengths": 2.29, "electronic_permittivity": 5.26, "refractive_index_at_589_nm": 2.41, "refractive_index_at_589_nm_by_polarisation": {"along a": 2.39, "along b": 2.28, "along c": 2.56}, "birefringence_at_long_wavelengths": 0.231, "birefringence_at_589_nm": 0.283, "abbe_number": 13, "onset_of_direct_absorption_at_1_per_μm_eV": 3.04, "onset_above_band_gap_eV": 0.09, "onset_of_direct_absorption_at_10_per_μm_eV": 3.97, "direct_absorption_at_589_nm_per_μm": 0, "efficiency_of_an_ideal_solar_cell_0.5_μm_thick_by_direct_absorption_percent": 4.3}, "structure": {"cell": {"a": 4.018, "b": 14.731, "c": 10.499}, "sites": [["Rb", "4c", 0, 0.2655, 0.25], ["Lu", "4a", 0, 0, 0], ["Hg", "4c", 0, 0.5608, 0.25], ["S", "4c", 0, 0.9443, 0.25], ["S", "8f", 0, 0.3771, 0.5344]], "relaxed_in": "r²SCAN+rVV10", "starting_structure": "a calculated one from the Open Quantum Materials Database"}, "ground_state": {"method": "r²SCAN+rVV10", "program": "dft", "energy_above_hull_meV_per_atom": 46, "magnetic_order": "none"}, "notes_on_the_results": {"notes": ["Every transition is moved up by 0.63 eV, which makes the least direct gap 2.95 eV, as in HSE06. That is also its band gap.", "The transition across r²SCAN+rVV10's least direct gap, at Γ, is allowed: its Kane energy 2|p|²/m is 1.49 eV, as a mean over polarisations (4.5 along a, 0.00 along b and 0.00 along c). Another strong transition lies only 0.12 eV higher, and isn't counted.", "Some polarisation reaches 1 per μm at 2.96 eV, and at 3.09 eV all of them do, a spread of 0.13 eV. By axis, it is first reached at 2.96 eV along a, 3.08 eV along b and 3.09 eV along c.", "Up to 10 eV, the mean ε₂, smoothed by 0.1 eV, has peaks of 8.2 at 5.7 eV, 7.4 at 6.7 eV and 6.2 at 8.1 eV.", "Sunlight (AM1.5G) offers 2.2 mA/cm² above the band gap of 2.95 eV, of which a film 500 nm thick on a mirror, with no reflection at its front, absorbs 1.8. With only the radiative loss of a perfect absorber with that gap, a film's efficiency would be 4.3%."]}, "run_times": {"this_property": ["HSE06 single point (12 atoms, 48 k-points): 42 s on 16 vCPUs (Intel Xeon).", "r²SCAN+rVV10 single point with independent-particle optics (12 atoms, 81 k-points, 139 bands, k·p interpolation between the k-points): 1.8 min on 4 vCPUs (Intel Xeon).", "r²SCAN+rVV10 single point with independent-particle optics (12 atoms, 81 k-points, 1 k-point for the optics, 32 empty bands): 44 s on 4 vCPUs (Intel Xeon).", "Together these used 21 vCPU-minutes."]}}